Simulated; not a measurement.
{"formula": "V2CrNi9", "space_group": "P4/mmm", "property": "plasma frequency and Fermi velocity", "method": {"name": "r²SCAN", "program": "The DFT code and BoltzTraP2 26.3.1", "known_error": "In our tests on 28 metals, its plasma frequencies missed the measured ones by 13% in the median and were mostly too high, most of all in the magnets Fe and FeSn, at 1.7 and 2.6 times the measured."}, "notes": ["BoltzTraP2 interpolated the bands from 980 irreducible k-points. The sums over the Fermi surface are at 300 K, without spin–orbit coupling. The plasma frequency is Drude's, unscreened. All electrons are taken to have one mean free path λ, which isn't calculated. Correlations that make electrons heavier are left out.", "These are the figures of the magnetic order that is given, and can change much with that order.", "The remaining notes are on the crystal's structure and ground state.", "r²SCAN puts the magnetic metals Cr, Fe and Co too low in energy beside many of their compounds, so one that has been made can seem unstable, most of all where that element is among its competing phases.", "r²SCAN can give a metal moments that are too large, or that the real one lacks, and can choose the wrong order."], "structure": {"cell": {"a": 3.535, "c": 10.553}, "sites": [["V", "2g", 0, 0, 0.3296], ["Cr", "1a", 0, 0, 0], ["Ni", "1c", 0.5, 0.5, 0], ["Ni", "2e", 0, 0.5, 0.5], ["Ni", "2h", 0.5, 0.5, 0.3369], ["Ni", "4i", 0, 0.5, 0.1729]], "relaxed_in": "r²SCAN", "starting_structure": "a calculated one from the Alexandria database"}, "values": {"plasma_frequency_eV": 2.67, "rms_fermi_velocity_1e5_m_per_s": 2.54, "resistivity_times_mean_free_path_1e-16_ohm_m2": 22.4, "lowest_plasma_frequency_eV": 2.09, "highest_plasma_frequency_eV": 2.91, "resistivity_times_mean_free_path_along_best_axis_1e-16_ohm_m2": 18.6, "resistivity_times_mean_free_path_along_worst_axis_1e-16_ohm_m2": 37.7, "spin_polarisation_of_current_percent": 29}, "ground_state": {"method": "r²SCAN", "program": "dft", "energy_above_hull_meV_per_atom": 28, "magnetic_order": "ferromagnetic"}, "notes_on_the_results": {"notes": ["The plasma frequency is 2.91 eV in the ab plane and 2.09 along c, with a root mean square of 2.67.", "The resistivity times λ is 18.6 × 10⁻¹⁶ Ω m² in the ab plane and 37.7 along c, with a harmonic mean of 22.4.", "The mean plasma frequency is 2.14 eV for the majority spin and 1.59 eV for the minority spin, which add in squares. In these sums the two spins have 0.44 and 0.03 states per eV and atom, with root-mean-square velocities of 2.10 and 6.33 × 10⁵ m/s. With one relaxation time, the current's spin polarisation is 29%, in favour of the majority spin."]}, "run_times": {"this_property": ["r²SCAN single point with band energies, 10 runs (12 atoms, 800 k-points, spin-polarised): from 16 s (bands at 185 k-points) to 1.9 min (bands at 320 k-points) on 16 vCPUs, summing to 5.7 min.", "BoltzTraP2, band interpolation and Boltzmann transport, 4 runs (12 atoms): from 8 s (27 bands, 72 irreducible k-points) to 18 s (28 bands, 980 irreducible k-points) on 4 vCPUs (AMD EPYC), summing to 44 s.", "Together these used 94 vCPU-minutes."]}}